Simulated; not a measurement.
{"formula": "Li6ZnO4", "space_group": "P4_2/nmc", "property": "Bader charges", "method": {"name": "r²SCAN, with Bader's analysis of the density", "program": "our DFT code", "known_error": "In our tests on over 100 crystals, our DFT code's and VASP's mean charges of an element differed by 0.01 e in the median, and by about 0.3 e at most, in perchlorates, where our DFT code's match a calculation with all the electrons."}, "notes": ["A Bader charge is not an oxidation state: in a salt it's usually smaller, and in an alloy it also counts how the atoms share the space.", "Our own script averages the atoms' charges, and gives any maximum of the density on a bond between two like atoms of a non-metal or metalloid to those atoms.", "The remaining notes are on the crystal's structure and ground state.", "The gap in r²SCAN is typically 20 to 30% too narrow, by our tests."], "values": {"mean_charges_e": {"Li": 0.87, "Zn": 1.17, "O": -1.61}, "mean_basin_volumes_Å3": {"Li": 2.9, "Zn": 11.4, "O": 17.1}}, "structure": {"origin_choice": 2, "cell": {"a": 6.486, "c": 4.621}, "sites": [["Li", "4d", 0.25, 0.25, 0.2063], ["Li", "8f", 0.532, 0.468, 0.25], ["Zn", "2a", 0.75, 0.25, 0.75], ["O", "8g", 0.25, 0.0134, 0.4669]], "relaxed_in": "r²SCAN", "starting_structure": "a calculated one from the Materials Project"}, "ground_state": {"method": "r²SCAN", "program": "our DFT code", "energy_above_hull_meV_per_atom": 0, "magnetic_order": "none"}, "run_times": {"this_property": ["Our DFT code, r²SCAN single point with Bader charges (22 atoms, 200 k-points): 13 s on 4 vCPUs (AMD EPYC)."]}}